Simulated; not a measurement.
{"formula": "CaMg4Pd", "space_group": "Pmma", "property": "optical response and colour of a metal", "method": {"name": "r²SCAN", "program": "dft", "known_error": "In our tests on 21 metals, its reflectance near 633 nm missed the measured one by 4 percentage points in the median, but by 19 to 28 in copper, TiN and AuAl₂, and in an earlier test by 38 in VN."}, "notes": ["The spectrum is that of independent particles, without local fields or spin–orbit coupling. The free electrons' damping isn't calculated, but taken as 0.1 eV. The transitions between bands are smeared by 0.1 eV, and their lifetimes, which would smooth peaks and dips, are left out.", "A reflectance is a flat surface's at normal incidence, and the colour is that of its mirror reflection in daylight. They and ε are means over polarisations. The film is free-standing and has that mean ε, and the sunlight is AM1.5G. The sphere is far smaller than the wavelength, and a value for a range is a mean over photon energy. The dip is the lowest clear local minimum from 390 to 750 nm, and its place is only rough.", "The lowest plasmon is taken as the first energy at which ε₁ rises through zero with an ε₂ under 2, or under 5 if that zero is sharp. The strongest peak of energy loss can lie far higher. Over 8 eV ε₁ often grazes zero, so the plasmon can be many eV wide, and another zero could have counted. Its energy hasn't been tested against measurement."], "structure": {"cell": {"a": 8.812, "b": 4.195, "c": 7.623}, "sites": [["Ca", "2e", 0.25, 0, 0.4059], ["Mg", "2a", 0, 0, 0], ["Mg", "2f", 0.25, 0.5, 0.0433], ["Mg", "4j", 0.0651, 0.5, 0.6997], ["Pd", "2e", 0.25, 0, 0.8027]], "relaxed_in": "r²SCAN", "starting_structure": "a calculated one from the Alexandria database"}, "values": {"unscreened_plasma_energy_of_free_electrons_eV": 5.18, "least_unscreened_plasma_energy_over_polarisations_eV": 4.54, "polarisation_of_plasmon_and_onset": "along a", "lowest_plasmon_eV": 9.54, "interband_onset_eV": null, "reflectance_percent": {"450 nm": 75, "550 nm": 75, "633 nm": 71, "650 nm": 71}, "permittivity_at_633_nm": {"ε1": -13, "ε2": 13}, "dip_in_reflectance": {"wavelength_nm": 620, "reflectance_percent": 71}, "interband_ε2": {"0.5 eV": 114, "0.75 eV": 54, "1 eV": 27, "1.25 eV": 15, "1.5 eV": 12, "2 eV": 12, "3 eV": 3.7, "5 eV": 2.5}, "plasmonic_quality_−ε1/ε2_at_633_nm": 0.99, "colour_CIELAB": {"L*": 89, "a*": -3, "b*": 0, "C*": 3}, "sunlight_absorbed_by_an_opaque_piece_percent": 22, "daylight_through_a_10_nm_film_percent": 32, "width_of_hyperbolic_range_eV": 0.0, "absorption_of_a_small_sphere_in_water_um2_per_um3": {"400 to 700 nm": 24, "700 to 1350 nm": 3.7}, "mean_interband_ε2_from_800_to_2500_nm": 37}, "ground_state": {"method": "r²SCAN", "program": "dft", "energy_above_hull_meV_per_atom": 11, "magnetic_order": "none"}, "notes_on_the_results": {"notes": ["The free electrons' plasma energy is 5.18 eV (5.7 along a, 5.3 along b and 4.5 along c). The plasmon is given for light polarised along a, where the crystal conducts best. With the transitions between bands, the lowest plasmon lies at 9.54 eV, where that polarisation's ε₁ rises through zero and ε₂, with the free electrons' part, is 0.59.", "For light polarised along a, the ε₂ of the transitions between bands is already over 1 at 0.3 eV, the lowest energy that is looked at, so no onset is given. A clear window, in which it stays under 1 just above the plasmon, is looked for only where the plasmon lies under 5 eV.", "The absorption of a small sphere of it in water has no strong, clear peak between 0.5 and 5 eV, but rises to 181 μm² per μm³ by 5 eV. The sphere's plasmon needs ε₁ near −3.5 and a small ε₂."]}, "run_times": {"this_property": ["r²SCAN single point with independent-particle optics (12 atoms, 216 k-points, 108-point k-mesh for the optics, 171 bands, k·p interpolation between the k-points): 2.5 min on 4 vCPUs (AMD EPYC)."]}}